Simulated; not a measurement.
{"formula": "Dy6Mn23", "space_group": "Fm-3m", "property": "vacancy", "of": {"defect": "Dy vacancy", "charge": 0}, "method": {"name": "r²SCAN supercell, relaxed in a fixed cell", "program": "our DFT code", "known_error": "In 25 pure metals the vacancy's energy was 0.3 eV from the measured one on average and up to 1.1 eV off; no alloy or metallic compound was checked, and of magnetic compounds only two oxides, whose O vacancies were 0.3 and 0.9 eV too high."}, "notes": ["It is in a ferrimagnetic supercell of 58 atoms that repeats every 9.0 Å.", "The 4f electrons of Dy are held in the core, so their moments are left out, and their number can't change beside a vacancy.", "In the compound the chemical potential of Dy is at most its element's, and wherever it is lower, the vacancy costs less by as much.", "The remaining notes are on the crystal's structure and ground state.", "Dy is calculated as trivalent, with its 4f electrons held in the core, so their moment and levels are left out. Its PAW file is pslibrary's, regenerated with an added f projector that was set by agreement with VASP.", "r²SCAN can give a metal moments that are too large, or that the real one lacks, and can choose the wrong order.", "r²SCAN's large moments on Mn made several metals' volumes over 5% too large in our tests."], "values": {"formation_energy_with_its_atom_put_in_its_element_eV": 2.98, "the_same_with_no_atom_moved_eV": 3.19, "element_as": "hcp Dy (space group P6_3/mmc; taken without spin, though weak 5d moments would lower that metal by about 20 meV per atom in r²SCAN with 4f frozen)", "change_of_net_moment_without_4f_moments_muB": -2.7}, "structure": {"cell": {"a": 12.717}, "sites": [["Dy", "24e", 0.2958, 0, 0], ["Mn", "4a", 0, 0, 0], ["Mn", "24d", 0, 0.25, 0.25], ["Mn", "32f", 0.1198, 0.1198, 0.1198], ["Mn", "32f", 0.3223, 0.3223, 0.3223]], "relaxed_in": "r²SCAN", "starting_structure": "a calculated one from the Materials Project"}, "ground_state": {"method": "r²SCAN", "program": "our DFT code", "energy_above_hull_meV_per_atom": 0, "magnetic_order_without_4f_moments": "ferrimagnetic"}, "notes_on_the_results": {"notes": ["Relaxing moves the nearest atoms: 12 Mn by between 0.14 Å inwards and 0.06 Å outwards; 4 Dy by 0.06 Å inwards on average.", "A learned potential (PET-OMat) gave DFT its first guess. It also pushed the atoms around this vacancy to look for other minima, and the lowest that it reached in that way led DFT to a higher form. Also relaxed: the same site from a pushed guess, 0.34 eV higher (its largest move is Mn's 2.86 Å and its shortest new contact is Mn–Mn at 2.99 Å). That comparison is only on the relaxation's coarser k-points."]}, "run_times": {"this_property": ["The learned potential PET-OMat, relaxations of a supercell with a vacancy (57 atoms, 1 defect position): 2.0 min on 16 vCPUs (AMD EPYC).", "Our DFT code, r²SCAN relaxation in a fixed cell, 3 runs (25 k-points, spin-polarised): from 3.9 min (58 atoms, 4 steps) to 12 min (57 atoms, 13 steps) on 16 vCPUs, summing to 22 min.", "Our DFT code, r²SCAN single point, 3 runs (spin-polarised): from 3.2 min (57 atoms, 25 k-points) to 19 min (57 atoms, 200 k-points) on 16 vCPUs (AMD EPYC), summing to 26 min.", "Our DFT code, r²SCAN single point (29 atoms, 50 k-points, spin-polarised): 79 s on 4 vCPUs (AMD EPYC).", "Together these used 13 vCPU-hours.", "Its runs, timed or not, include those on the perfect crystal, but not any shared ones behind its element's energy."]}}